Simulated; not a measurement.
{"formula": "Mg4PdAg", "space_group": "F-43m", "property": "optical response and colour of a metal", "method": {"name": "r²SCAN", "program": "dft", "known_error": "In our tests on 21 metals, its reflectance near 633 nm missed the measured one by 4 percentage points in the median, but by 19 to 28 in copper, TiN and AuAl₂, and in an earlier test by 38 in VN."}, "notes": ["The spectrum is that of independent particles, without local fields or spin–orbit coupling. The free electrons' damping isn't calculated, but taken as 0.1 eV. The transitions between bands are smeared by 0.1 eV, and their lifetimes, which would smooth peaks and dips, are left out.", "A reflectance is a flat surface's at normal incidence, and the colour is that of its mirror reflection in daylight. They and ε are means over polarisations. The film is free-standing and has that mean ε, and the sunlight is AM1.5G. The sphere is far smaller than the wavelength, and a value for a range is a mean over photon energy.", "The lowest plasmon is taken as the first energy at which ε₁ rises through zero with an ε₂ under 2, or under 5 if that zero is sharp. The strongest peak of energy loss can lie far higher. Over 8 eV ε₁ often grazes zero, so the plasmon can be many eV wide, and another zero could have counted. Its energy hasn't been tested against measurement."], "values": {"unscreened_plasma_energy_of_free_electrons_eV": 4.85, "lowest_plasmon_eV": 8.92, "interband_onset_eV": null, "reflectance_percent": {"450 nm": 75, "550 nm": 77, "633 nm": 78, "650 nm": 78}, "permittivity_at_633_nm": {"ε1": -21, "ε2": 17}, "interband_ε2": {"0.5 eV": 96, "0.75 eV": 48, "1 eV": 34, "1.25 eV": 33, "1.5 eV": 25, "2 eV": 16, "3 eV": 5.8, "5 eV": 2.3}, "plasmonic_quality_−ε1/ε2_at_633_nm": 1.2, "colour_CIELAB": {"L*": 90, "a*": 0, "b*": 2, "C*": 2}, "sunlight_absorbed_by_an_opaque_piece_percent": 22, "daylight_through_a_10_nm_film_percent": 25, "absorption_of_a_small_sphere_in_water_um2_per_um3": {"400 to 700 nm": 14, "700 to 1350 nm": 3.2}, "mean_interband_ε2_from_800_to_2500_nm": 42}, "structure": {"cell": {"a": 12.218}, "sites": [["Mg", "16e", 0.1178, 0.1178, 0.1178], ["Mg", "24f", 0.3044, 0, 0], ["Mg", "24g", 0.5618, 0.25, 0.25], ["Pd", "16e", 0.9059, 0.9059, 0.9059], ["Ag", "16e", 0.3374, 0.3374, 0.3374]], "relaxed_in": "r²SCAN", "starting_structure": "a guess, made by putting other elements into another crystal's structure, and relaxing or resizing it with learned potentials"}, "ground_state": {"method": "r²SCAN", "program": "dft", "energy_above_hull_meV_per_atom": 0, "magnetic_order": "none"}, "notes_on_the_results": {"notes": ["With the transitions between bands, the lowest plasmon lies at 8.92 eV, where the mean ε₁ rises through zero and ε₂, with the free electrons' part, is 1.1.", "The mean ε₂ of the transitions between bands is already over 1 at 0.3 eV, the lowest energy that is looked at, so no onset is given. A clear window, in which it stays under 1 just above the plasmon, is looked for only where the plasmon lies under 5 eV.", "Between 0.5 and 5 eV, a small sphere of it in water absorbs with its most prominent peak at 4.94 eV, where its cross-section for each volume is 205 μm² per μm³ and ε is −2.8 + 2.3i. The sphere's plasmon needs ε₁ near −3.5 and a small ε₂."]}, "run_times": {"this_property": ["r²SCAN single point with independent-particle optics (24 atoms, 5×5×5 k-mesh, 309 bands, k·p interpolation between the k-points): 5.7 min on 4 vCPUs (Intel Xeon)."]}}